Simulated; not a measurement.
{"formula": "Ba4Pd2PtO10", "space_group": "P2_1/c", "property": "refractive index and optical absorption", "method": {"name": "r²SCAN by independent particles, moved to HSE06's gap, without excitons, local fields, phonons or spin–orbit coupling", "program": "dft", "known_error": "In our tests on 54 crystals with direct gaps over 1.2 eV, it missed the refractive index measured below the gap by 3% on average, while Abbe numbers were about a quarter too high, and absorption near the edge was often only half the measured."}, "notes": ["The onsets share the error of HSE06's gap. We have no test on such crystals, and in our tests on nine compounds of Pd, Pt or Ir without moments, none an oxide, fluoride or chloride, HSE06 missed the measured gap by 0.3 eV on average, either way.", "Coordinates of k are in the reciprocal axes of the conventional cell.", "The remaining notes are on the crystal's structure and ground state.", "In our tests on compounds of Rh, Ir, Pd, Pt or Au with oxygen or a halogen, the gap in r²SCAN was typically 30 to 50% narrower than HSE06's, which may itself be too wide."], "caution": "Some of these results are doubtful; see the notes after them.", "structure": {"cell": {"a": 7.246, "b": 13.456, "c": 5.733, "beta": 111.71}, "sites": [["Ba", "4e", 0.0725, 0.1405, 0.5221], ["Ba", "4e", 0.4731, 0.1106, 0.2267], ["Pd", "4e", 0.2599, 0.6547, 0.6522], ["Pt", "2a", 0, 0, 0], ["O", "4e", 0.0576, 0.1484, 0.0034], ["O", "4e", 0.2165, 0.5485, 0.3835], ["O", "4e", 0.2172, 0.5298, 0.8347], ["O", "4e", 0.2523, 0.7234, 0.9592], ["O", "4e", 0.4478, 0.1517, 0.7163]], "relaxed_in": "r²SCAN", "starting_structure": "a guess, made by putting other elements into another crystal's structure, and relaxing or resizing it with learned potentials"}, "values": {"refractive_index_at_long_wavelengths": 2.4, "electronic_permittivity": 5.77, "refractive_index_at_589_nm": 2.65, "refractive_index_at_589_nm_by_polarisation": {"perpendicular to the bc plane": 2.55, "along c": 2.65, "along b": 2.75}, "birefringence_at_long_wavelengths": 0.073, "birefringence_at_589_nm": 0.2, "abbe_number": null, "onset_of_direct_absorption_at_1_per_μm_eV": 2.35, "onset_above_band_gap_eV": 0.01, "onset_of_direct_absorption_at_10_per_μm_eV": 2.69, "direct_absorption_at_589_nm_per_μm": 0, "efficiency_of_an_ideal_solar_cell_0.5_μm_thick_by_direct_absorption_percent": 15.3}, "ground_state": {"method": "r²SCAN", "program": "dft", "energy_above_hull_meV_per_atom": 11, "magnetic_order": "none"}, "notes_on_the_results": {"notes": ["Every transition is moved up by 1.18 eV, which makes the least direct gap 2.34 eV, as in HSE06. That is also its band gap.", "The transition across r²SCAN's least direct gap, at the zone-boundary point k = (0.5, 0, 0), is weak: its Kane energy 2|p|²/m is 0.15 eV, as a mean over polarisations. That is summed over the 2 transitions within about 0.03 eV of the lowest. The first transition at that point whose mean Kane energy is 1 eV or more lies 2.35 eV higher.", "Some polarisation reaches 1 per μm at 2.34 eV, and at 2.55 eV all of them do, a spread of 0.20 eV. The first polarisation lies along b and the last at 40° from a, 90° apart.", "Up to 9 eV, the mean ε₂, smoothed by 0.1 eV, has peaks of 3.3 at 3.1 eV, 6.1 at 4.9 eV, 6.2 at 5.8 eV and 4.5 at 6.9 eV.", "The mean index rises by 0.2916 from 656 to 486 nm, for an Abbe number of 5.7, which doesn't count, since the crystal absorbs at or near those wavelengths.", "Sunlight (AM1.5G) offers 8.3 mA/cm² above the band gap of 2.34 eV, of which a film 500 nm thick on a mirror, with no reflection at its front, absorbs 8.2. With only the radiative loss of a perfect absorber with that gap, a film's efficiency would be 15.3%. That is as uncertain as the absorption near the edge.", "The shift exceeds the gap that it corrects, so the strength of the absorption near the edge is uncertain. If p, d or f levels of Pt form a band edge, spin–orbit coupling mixes them, which can brighten a weak or forbidden transition, though not one that parity forbids, and can shrink the spread between polarisations.", "Spin–orbit coupling, which is left out, narrows the least direct gap by 0.07 eV, and may move the onsets by as much.", "The remaining notes are on the crystal's structure and ground state.", "The crystal's relaxation began in space group Pc with 34 atoms in the primitive cell, and ended within 0.03 Å of the higher symmetry of space group P2_1/c."]}, "run_times": {"this_property": ["HSE06 single point with band energies (34 atoms, 40 k-points, bands at 5 k-points): 60 s on 32 vCPUs (AMD EPYC).", "r²SCAN single point with independent-particle optics (34 atoms, 40 k-points, 332 bands, k·p interpolation between the k-points): 63 s on 16 vCPUs (AMD EPYC).", "r²SCAN single point with independent-particle optics (34 atoms, 40 k-points, 1 k-point for the optics, 115 empty bands): 32 s on 16 vCPUs (AMD EPYC).", "Together these used 57 vCPU-minutes."]}}